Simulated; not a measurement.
{"formula": "BaLaInS4", "space_group": "P2_1/m", "property": "orbital make-up of the electronic states", "method": {"name": "r²SCAN+rVV10, with Löwdin's projections of the states", "program": "our DFT code", "known_error": "In our tests on 61 crystals, our DFT code and VASP agreed within 0.05 eV on a centre and 1 point on a share nine times in ten, but another choice of orbitals often changes a share by 10 to 60% of itself, and typically moves a centre by 0.1 eV, or by 0.3 for an early metal's d and 0.7 for a metal's p."}, "notes": ["Our DFT code projects the states on free atoms' orbitals, made orthogonal by Löwdin's method, and our own script averages over energy, so counts and shares are approximate.", "A shell's centre is the mean energy of the middle 80% of its filled states, over all its element's atoms, and its marks are the means around their 10% and 90% points. Its count includes its share of the bonds, so a formally empty shell has one too.", "Energies are from the valence-band top, and states are counted down to −12 eV, or −17 for Ba 5p, La 5d, In 5s, In 5p and S 3p. A shell may have gaps between its marks, so its centre is a mean and needn't be a level. Weight in a distant band can pull a mark far out, and the centre too.", "The shares of the highest filled and the lowest empty state are means over any states that are degenerate with them. Those within 0.3 eV can differ, since a flatter band nearby can outweigh that state.", "The rest of the states lies in shells that aren't named, such as most elements' outer s, or in no orbital, as between the atoms. Most metals' empty p shells aren't projected on, so their neighbours' counts and shares take in part of that weight.", "The empty d shell of Ba is projected on for the shares, and not for the counts.", "The d shells of Ba and La are wide enough to take in part of the neighbours' states, so their weight in the filled states can be too high.", "The f shell of La is empty in the free atom, so its count is mixed in from other states, and its weight in the filled states depends much on the projection.", "r²SCAN puts the empty f levels of La too low, so their share of the lowest empty states can be too high.", "These states are calculated without spin–orbit coupling, which would split Ba 5p and In 5p.", "The remaining notes are on the crystal's structure and ground state.", "The gap in r²SCAN+rVV10 is typically 20 to 30% too narrow, by our tests."], "structure": {"cell": {"a": 6.905, "b": 6.819, "c": 8.552, "beta": 107.59}, "sites": [["Ba", "2e", 0.2498, 0.25, 0.0586], ["La", "2e", 0.2235, 0.25, 0.5563], ["In", "2e", 0.7625, 0.25, 0.6813], ["S", "2e", 0.5434, 0.25, 0.401], ["S", "2e", 0.5623, 0.25, 0.8685], ["S", "4f", 0.0138, 0.514, 0.7297]], "relaxed_in": "r²SCAN+rVV10", "starting_structure": "a calculated one from the Alexandria database"}, "values": {"filled_shells": {"Ba 5p": {"electrons_per_atom": 6.0, "centre_eV": -12.51, "lower_mark_eV": -13.0, "upper_mark_eV": -11.3}, "La 5d": {"electrons_per_atom": 1.7, "centre_eV": null, "lower_mark_eV": null, "upper_mark_eV": -1.2}, "La 4f": {"electrons_per_atom": 0.2, "centre_eV": -1.47, "lower_mark_eV": -4.3, "upper_mark_eV": -0.6}, "In 5s": {"electrons_per_atom": 0.9, "centre_eV": -6.81, "lower_mark_eV": -12.6, "upper_mark_eV": -4.7}, "In 5p": {"electrons_per_atom": 1.7, "centre_eV": null, "lower_mark_eV": null, "upper_mark_eV": -2.0}, "S 3p": {"electrons_per_atom": 4.9, "centre_eV": -1.9, "lower_mark_eV": -3.8, "upper_mark_eV": -0.8}}, "shares_within_0.3_eV_of_the_valence_band_top_percent": {"S 3p": 93, "La 5d": 2, "La 4f": 1, "In 5p": 1, "Ba 5d": 1, "the rest": 3}, "shares_within_0.3_eV_of_the_conduction_band_bottom_percent": {"La 5d": 48, "Ba 5d": 26, "S 3p": 7, "La 4f": 4, "In 5s": 3, "In 5p": 2, "the rest": 10}, "shares_of_the_highest_filled_state_percent": {"S 3p": 94, "La 5d": 3, "the rest": 2}, "shares_of_the_lowest_empty_state_percent": {"La 5d": 49, "Ba 5d": 28, "S 3p": 6, "In 5s": 4, "In 5p": 2, "La 4f": 2, "the rest": 10}}, "ground_state": {"method": "r²SCAN+rVV10", "program": "our DFT code", "energy_above_hull_meV_per_atom": 88, "magnetic_order": "none"}, "notes_on_the_results": {"notes": ["Part of La 5d lies far down, among the s bands, which pull its lower mark down to −11.6 eV, and can pull its centre too, which comes out at −3.31 eV, so neither is given as a value.", "Part of In 5p lies far down, among the s bands, which pull its lower mark down to −13.0 eV, and can pull its centre too, which comes out at −5.92 eV, so neither is given as a value.", "The highest energy at which Ba 5p holds most of the states is −12.24 eV, with no empty range between that and the next filled states."]}, "run_times": {"this_property": ["Our DFT code, r²SCAN+rVV10 single point with density of states, 2 runs (14 atoms, 48 k-points, 504-point k-mesh for the density of states): 38 to 43 s each on 16 vCPUs (AMD EPYC).", "Of these, the runs added for the analysis of the shells (methods run: r²SCAN+rVV10) used 11 vCPU-minutes.", "Of these, the runs added for the analysis of the band edges (methods run: r²SCAN+rVV10) used 10 vCPU-minutes.", "A calculation may also rest on runs that weren't added for it."]}}